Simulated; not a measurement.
{"material": "amorphous Si₉₀O₁₀ at 2.385 g/cm³", "family": "covalent amorphous films", "design": {"base": "Si", "second": "O", "second_percent": 10, "third": null, "third_percent": 0, "fourth": null, "fourth_percent": 0, "packing": 101}, "nominal_atomic_percent": {"O": 10.0, "Si": 90.0}, "method": "One cell of this glass, which learned potentials quenched from the melt and DFT then relaxed. One cell's values scatter about the glass's. Springs hindered gas molecules from forming while it was hot, and where there is Si they also hinder any O from bonding to C or H. The density is an input. So fast a quench leaves far more dangling bonds than a real film has, and the composition may really crystallise or unmix. VASP then calculated the cells in r²SCAN+rVV10 at one k-point, without spin. A cell counts as relaxed if no force is over 0.15 eV/Å. A learned potential proposes how the ions follow a strain or a field, and directions in which it slides are pinned. That can leave one cell's modulus a fifth too high. The moduli are Voigt's averages, an upper bound. Neighbours are counted within 0.4 Å of the sum of their covalent radii but not across four-membered rings, and their means are over the atoms other than hydrogen. The mean bond length averages each kind of bond's median, and leaves out bonds to hydrogen. The formation energy is from the elements' crystals and molecules, whose runs had their own cutoff and k-meshes, with no correction. The electrons' responses are plain r²SCAN's. The spectrum is of independent electrons on a finer mesh, with the empty bands raised by HSE06's shift. The index is at 633 nm, from ε∞ in a finite field, with that spectrum's dispersion. A defect's absorption can pull a cell's index below √ε∞.", "check_against_measurements": {"summary": "Against measurements on deposited films, at their measured densities, this method's mean error, and its root-mean-square error in a change, were: Young's modulus 15% high and 31% (9 cases, and 4 with no value); index 31% high and 76% (10 cases, and 7 with no value); dielectric constant κ 4% low and 23% (13 cases, and 1 with no value). Over amorphous materials of all sorts, they were 1% high and 2% for 50 bond lengths, and 1% high and 13% for 53 coordination numbers. The index did no better than predicting no change. No formation energy or thermal conductivity was compared.", "properties": {"Young's modulus": {"bar": "missed, with an error in a change of 31%, against a bar of 22% and 143% for predicting no change", "least_change_taken_as_resolved": "37%"}, "dielectric constant κ": {"bar": "missed, with an error in a change of 23%, against a bar of 15% and 40% for predicting no change", "least_change_taken_as_resolved": "27%"}, "mean bond length": {"bar": "missed, with an error in a change of 2.7% among films, against a bar of 2% and 22% for predicting no change", "least_change_taken_as_resolved": "4%"}, "mean coordination number": {"bar": "missed, with an error in a change of 13% (15% among films), against a bar of 10% and 69% for predicting no change", "least_change_taken_as_resolved": "17%"}}, "failed": {"refractive index": "an error in a change of 76%, against a bar of 3.5% and 18% for predicting no change"}}, "atoms_in_the_cell": {"O": 10, "Si": 90}, "density_g_per_cm3": 2.385, "youngs_modulus_gpa": 110.033, "mean_coordination": 3.78, "mean_bond_length_angstrom": 2.279, "formation_energy_ev_per_atom": -0.147, "pressure_gpa": 1.4, "bulk_modulus_gpa": 78.497, "shear_modulus_gpa": 43.444, "hse06_gap_between_levels_at_gamma_ev": 0.34, "failures": ["It gave no response to a field. Its gap in r²SCAN is under 0.25 eV, which is too narrow for a finite field."], "structure_from_the_learned_potential": {"cubic_cell_side_angstrom": 12.323, "positions_angstrom": {"O": [[5.019, 1.637, 4.434], [3.45, 0.148, 2.947], [6.744, 3.332, 3.153], [2.379, 1.885, 4.607], [3.429, 0.859, 0.393], [3.552, 11.982, 5.502], [5.382, 1.608, 1.861], [5.139, 11.339, 1.329], [4.118, 3.652, 3.114], [4.365, 1.313, 7.301]], "Si": [[10.293, 12.126, 3.486], [3.592, 0.839, 4.414], [2.748, 4.911, 10.502], [1.843, 8.002, 4.716], [0.857, 8.585, 11.377], [1.029, 5.608, 1.748], [12.193, 1.004, 10.728], [10.527, 12.284, 1.106], [8.841, 0.655, 6.988], [6.512, 10.744, 0.633], [6.833, 7.575, 4.658], [7.17, 12.262, 11.256], [9.635, 9.938, 4.184], [5.327, 2.597, 3.144], [12.106, 9.658, 9.54], [2.007, 10.556, 12.198], [7.962, 2.1, 11.154], [1.968, 7.678, 6.997], [1.174, 9.793, 7.693], [7.983, 3.018, 4.225], [2.856, 2.636, 9.98], [2.593, 9.393, 1.854], [4.349, 0.375, 1.62], [8.39, 5.677, 7.023], [5.742, 9.647, 4.804], [4.166, 4.215, 12.323], [2.444, 11.488, 8.531], [2.363, 7.312, 0.789], [8.108, 10.873, 7.595], [8.991, 7.38, 5.596], [0.895, 3.21, 1.252], [7.936, 5.363, 0.058], [10.891, 11.718, 9.607], [11.804, 4.266, 7.19], [8.482, 2.33, 8.729], [11.05, 0.138, 7.361], [7.496, 10.988, 4.069], [11.583, 2.987, 11.91], [0.2, 1.965, 7.073], [1.71, 5.811, 3.973], [12.067, 4.861, 4.878], [11.957, 3.034, 3.363], [9.406, 5.418, 10.472], [11.887, 10.516, 6.132], [9.735, 9.369, 6.666], [5.895, 10.498, 7.017], [10.668, 6.615, 4.16], [8.624, 11.114, 9.843], [0.538, 0.062, 0.462], [3.542, 10.706, 10.412], [3.811, 8.831, 3.73], [1.365, 1.225, 8.951], [11.439, 5.274, 11.439], [9.348, 5.782, 2.182], [6.27, 5.181, 9.642], [3.951, 5.267, 3.507], [6.448, 3.344, 8.205], [0.301, 6.376, 8.054], [9.744, 10.109, 0.521], [4.306, 6.133, 1.321], [4.159, 6.868, 7.155], [7.639, 7.481, 2.491], [0.131, 11.676, 4.159], [2.79, 2.351, 0.02], [9.708, 3.427, 2.652], [4.519, 8.55, 10.124], [6.405, 3.841, 11.591], [7.3, 6.997, 8.575], [11.864, 8.626, 4.335], [4.105, 12.025, 7.057], [5.331, 12.113, 9.914], [11.276, 6.459, 1.131], [9.199, 7.541, 9.714], [0.443, 9.851, 2.581], [8.444, 0.756, 4.655], [0.772, 1.528, 4.796], [8.5, 9.205, 11.074], [6.355, 6.992, 0.664], [0.873, 6.325, 10.361], [4.224, 6.239, 9.41], [5.553, 8.486, 8.06], [6.905, 4.207, 6.047], [11.6, 8.766, 0.814], [10.924, 8.084, 8.319], [9.717, 4.291, 8.359], [8.116, 9.773, 2.125], [6.25, 8.847, 11.654], [4.79, 1.825, 8.837], [5.349, 5.854, 5.312], [9.635, 2.142, 0.575]]}}, "structure_relaxed_by_dft": {"cubic_cell_side_angstrom": 12.323, "positions_angstrom": {"O": [[5.029, 1.673, 4.427], [3.438, 0.24, 2.916], [6.744, 3.398, 3.159], [2.385, 1.912, 4.658], [3.522, 0.828, 0.345], [3.571, 11.988, 5.457], [5.42, 1.642, 1.858], [5.206, 11.354, 1.429], [4.113, 3.68, 3.099], [4.34, 1.325, 7.284]], "Si": [[10.335, 12.175, 3.425], [3.599, 0.88, 4.404], [2.717, 4.89, 10.517], [1.79, 8.038, 4.736], [0.846, 8.57, 11.376], [1.025, 5.62, 1.726], [12.202, 1.002, 10.715], [10.563, 12.277, 1.064], [8.842, 0.669, 6.98], [6.52, 10.736, 0.65], [6.826, 7.568, 4.7], [7.156, 12.223, 11.238], [9.737, 9.998, 4.139], [5.336, 2.635, 3.136], [12.128, 9.655, 9.535], [2.014, 10.59, 12.198], [7.937, 2.076, 11.147], [1.956, 7.669, 7.005], [1.139, 9.791, 7.644], [7.969, 3.002, 4.225], [2.863, 2.609, 10.007], [2.643, 9.464, 1.855], [4.399, 0.398, 1.622], [8.373, 5.684, 7.032], [5.747, 9.642, 4.87], [4.143, 4.196, 0.005], [2.426, 11.465, 8.49], [2.389, 7.365, 0.857], [8.139, 10.879, 7.597], [9.008, 7.375, 5.612], [0.924, 3.203, 1.266], [7.919, 5.356, 0.028], [10.9, 11.719, 9.614], [11.788, 4.29, 7.211], [8.461, 2.325, 8.727], [11.055, 0.191, 7.379], [7.543, 10.926, 4.121], [11.613, 2.978, 11.918], [0.221, 2.011, 7.102], [1.687, 5.85, 3.959], [12.058, 4.843, 4.873], [11.976, 3.018, 3.348], [9.425, 5.408, 10.483], [11.821, 10.597, 6.163], [9.769, 9.357, 6.709], [5.892, 10.536, 7.135], [10.635, 6.564, 4.13], [8.647, 11.109, 9.846], [0.568, 0.097, 0.449], [3.524, 10.681, 10.377], [3.758, 8.928, 3.797], [1.386, 1.212, 8.942], [11.437, 5.253, 11.457], [9.308, 5.705, 2.142], [6.238, 5.188, 9.636], [3.937, 5.294, 3.499], [6.436, 3.332, 8.213], [0.283, 6.389, 8.06], [9.744, 10.082, 0.512], [4.324, 6.132, 1.294], [4.152, 6.86, 7.168], [7.633, 7.455, 2.531], [0.143, 11.663, 4.167], [2.802, 2.299, 0.029], [9.725, 3.382, 2.66], [4.48, 8.517, 10.144], [6.376, 3.831, 11.578], [7.285, 7.003, 8.578], [11.784, 8.548, 4.114], [4.089, 12.035, 7.021], [5.363, 12.007, 9.809], [11.253, 6.435, 1.141], [9.19, 7.52, 9.745], [0.471, 9.873, 2.514], [8.454, 0.738, 4.616], [0.781, 1.535, 4.834], [8.471, 9.198, 11.079], [6.376, 7.004, 0.669], [0.843, 6.298, 10.362], [4.185, 6.216, 9.424], [5.526, 8.486, 8.086], [6.904, 4.194, 6.061], [11.585, 8.734, 0.801], [10.914, 8.068, 8.367], [9.689, 4.298, 8.37], [8.134, 9.747, 2.132], [6.214, 8.858, 11.665], [4.79, 1.787, 8.841], [5.343, 5.841, 5.33], [9.638, 2.124, 0.549]]}}, "run_times": ["melt and quenches on learned NEPs in LAMMPS, and an anneal on PET-MAD-S 1.6, 6 runs (100 atoms): 2,102 to 4,840 s each on 4 vCPUs (AMD EPYC, Intel Xeon).", "r²SCAN+rVV10 relaxation in VASP, 6 runs (100 atoms): 559 to 2,265 s each on 16 vCPUs (AMD EPYC, Intel Xeon).", "r²SCAN response to a field in VASP, 2 runs (100 atoms): 3,191 to 4,265 s each on 16 vCPUs (AMD EPYC).", "r²SCAN+rVV10 force constants in VASP, 2 runs (100 atoms): 1,142 to 1,665 s each on 16 vCPUs (AMD EPYC).", "r²SCAN+rVV10 elastic constants in VASP, 6 runs (100 atoms): 792 to 2,259 s each on 16 vCPUs (AMD EPYC, Intel Xeon).", "HSE06 levels in VASP, 4 runs (100 atoms): 129 to 199 s each on 16 vCPUs (AMD EPYC, Intel Xeon).", "r²SCAN optical spectrum in VASP, 4 runs (100 atoms): 609 to 1,134 s each on 16 vCPUs (AMD EPYC, Intel Xeon).", "r²SCAN response to a field in VASP, with no result, 2 runs: 53 to 156 s each on 16 vCPUs (AMD EPYC, Intel Xeon)."]}